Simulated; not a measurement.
{"formula": "CrZrSbO6", "space_group": "P4_2nm", "property": "magnetic ordering temperature, exchange couplings and magnons", "method": {"name": "r²SCAN+U (U = 1 eV on Cr) fit to collinear orders' energies, with a classical Monte Carlo", "program": "The DFT code and UppASD 6.0.2", "known_error": "On oxides and fluorides with a U it was mostly too low, and came within a quarter of the measured ordering temperature for 7 of 9 in our first test but only 1 of 11 in a second, where it gave 0.1 to 2 times the measured one, and it was far too high for a ferromagnetic iodide."}, "notes": ["The couplings are from the energies of collinear orders, with the relaxed crystal held. 14 runs were made, in cells of up to 36 atoms. The k-meshes have 24 to 75 points.", "The Curie–Weiss temperature is much rougher than an ordering temperature, and can have the wrong sign where couplings compete.", "A coupling's neighbours are the number of such pairs that an atom of its first site has, on average.", "With the same couplings, quantum spins S would have mean-field and Curie–Weiss temperatures (S + 1)/S times as large as these classical ones.", "With a U the couplings and magnons may still be too strong. Classical spins order too low, which can hide that in the temperature.", "The values leave out spin–orbit coupling.", "The remaining notes are on the crystal's structure and ground state.", "In our tests on oxides, the gap in r²SCAN with a U missed measured ones by 0.5 eV on average, and was about as often too wide as too narrow.", "r²SCAN+U can choose the wrong magnetic order, or give one to a crystal that really has none."], "caution": "Some of these results are doubtful; see the notes after them.", "structure": {"cell": {"a": 4.709, "c": 9.357}, "sites": [["Cr", "2a", 0, 0, 0], ["Zr", "2a", 0, 0, 0.3304], ["Sb", "2a", 0, 0, 0.6658], ["O", "4c", 0.186, 0.186, 0.832], ["O", "4c", 0.1981, 0.1981, 0.5068], ["O", "4c", 0.2007, 0.2007, 0.1618]], "relaxed_in": "r²SCAN+U (U = 1 eV on Cr)", "starting_structure": "a calculated one from the Alexandria database"}, "values": {"neel_temperature_K": 1.7, "mean_field_temperature_K": 4.1, "curie_weiss_temperature_K": -11, "model_keeps_the_order": true, "magnon_bandwidth_meV": 1.1, "fastest_magnon_speed_km_per_s": 0.51, "mean_spins_with_what_they_induce_μB": {"Cr": 3.0}, "chief_couplings": [{"pair": "Cr–Cr", "distance_Å": 4.71, "neighbours": 4, "spins": "opposed", "J_meV": -0.31}, {"pair": "Cr–Cr", "distance_Å": 5.74, "neighbours": 4, "spins": "opposed", "J_meV": -0.18}, {"pair": "Cr–Cr", "distance_Å": 5.74, "neighbours": 4, "spins": "parallel", "J_meV": -0.08}, {"pair": "Cr–Cr", "distance_Å": 6.66, "neighbours": 2, "spins": "parallel", "J_meV": -0.31}, {"pair": "Cr–Cr", "distance_Å": 9.36, "neighbours": 2, "spins": "opposed", "J_meV": -0.02}]}, "ground_state": {"method": "r²SCAN+U", "program": "dft", "energy_above_hull_meV_per_atom": 43, "magnetic_order": "antiferromagnetic"}, "notes_on_the_results": {"notes": ["They are fitted to E = −Σ J e·e over pairs of unit vectors, so a positive J favours parallel spins. There are 5 couplings, out to 9.4 Å, which take in those of longer bonds. The fit has no separate term for 3 bonds within that reach. The fit misses the energies by 0.00 meV per spin, where those energies span 2.0 meV per spin.", "All of one atom's couplings add up to: Cr +1.06 meV. In such a sum each counts as positive where it favours this order. In the model, parallel spins lie 2.0 meV per spin above this order, with the structure held.", "This order isn't quite stable in the model, but cooling it in UppASD finds nothing that is lower by a thousandth of its energy.", "Couplings that oppose this order cancel 47% of those that favour it. The Monte Carlo's figure is sensitive to errors in that share.", "The magnons are from linear spin-wave theory without anisotropy. The long waves' speed in the slowest direction couldn't be settled."]}, "run_times": {"this_property": ["r²SCAN+U single point, 9 runs (spin-polarised): from 27 s (18 atoms, 75 k-points) to 62 s (36 atoms, 32 k-points) on 4 vCPUs (AMD EPYC), summing to 7.0 min.", "r²SCAN+U single point, 5 runs (36 atoms, spin-polarised): from 20 s (24 k-points) to 33 s (32 k-points) on 16 vCPUs (AMD EPYC), summing to 2.3 min.", "UppASD, classical Heisenberg Monte Carlo temperature scan with the model's ground state and spin waves (4 spins and 32 couplings per cell, supercells of some thousands of spins): 28 s on 16 vCPUs (Intel Xeon).", "Together these used 73 vCPU-minutes."]}}